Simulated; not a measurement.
{"step": "RhH(PF3)* → RhH* + PF3*", "face": "MnP-type RhSi(011)", "about": "Part of a network of reactions for the thermal atomic layer deposition of RhSi on itself. The slab was cut from the crystal at rev-vdW-DF2's lattice (a = 5.570, b = 3.107, c = 6.393 Å), and is 7.0 Å thick, with its lowest 50% of atoms held and Si outermost. In rev-vdW-DF2 it had the lowest surface energy of 38 endings of 9 low-index faces that aren't polar, each in its smallest cell, at chemical potentials midway between those of the film's equilibria with its two neighbouring solids. In rev-vdW-DF2's tests of this slab with Cl, CO and an adatom, a finer k-mesh than the energies' moved an energy of adsorption by up to 0.02 eV (1.2%), and more held layers by 0.05 eV (3.8%), where the percentages are of those energies' mean size. The film is taken to be this form of the crystal, though it may grow in another, or be amorphous.", "method": "Plane-wave PAW DFT in our DFT code. rev-vdW-DF2 made the structures and vibrations, from starts that learned potentials proposed, and r²SCAN+rVV10, optB88-vdW and RPBE are single points on those structures. optB88-vdW is close kin to rev-vdW-DF2, so their agreement shows little, and RPBE has no dispersion, so it binds large fragments too weakly. A star marks what is adsorbed. Each fragment is alone in its cell on a clean face, where a film that grows is crowded and rough. Energies are electronic, with no zero-point energy unless they say so. The slab is Rh48Si48, with its lowest 48 atoms held, in a cell of 1.58 nm² by 25 Å, with a dipole correction. Its k-mesh is 2×2 shifted for structures and 2×2 shifted for energies, which are extrapolated from a Gaussian smearing of 0.2 eV. Each energy had a search for lower electronic states. rev-vdW-DF2's also tested for a magnet, and the other methods have spin only where it found one. Wavenumbers are with the slab held still, so by the reduced mass the stretch of a bond to one of its atoms is too low, by up to about half where that atom is much the lighter. Reactants and products are each at their lowest found, and apart, from runs that aren't among those timed here. Atoms count as bonded within 1.22 times the sum of their covalent radii plus 0.1 Å, and hollows of different stacking aren't told apart.", "search": "The learned potential PET-MAD began 18 scans and 40 guesses with the bonds half made, and refined the lowest, which it also tried at 24 other places. Another learned potential climbed from 32 copies of the lowest tops. DFT tried 4 of the lowest paths, and a lower one may exist. Moves between sites and conformers are taken to be faster than the step. One calculator jumped between all these structures, which is the likely cause of any warning on its trajectory's energy.", "known_errors": ["Against 15 barriers of small molecules on Ru, Rh, Ir and NiAl, derived from measurements (three are those of functionals that match molecular beams, one of them RPBE), the mean absolute error was 0.41 eV (46% of the mean size) in rev-vdW-DF2, 0.50 (55%) in r²SCAN+rVV10, 0.35 (39%) in optB88-vdW and 0.16 (18%) in RPBE. On average rev-vdW-DF2 put the 7 from the gas 0.56 eV (77%) too low, the 5 splittings on the surface 0.29 eV (31%) too low and the 3 recombinations 0.28 eV (22%) too high. In rev-vdW-DF2, 29 differences between them of over 0.2 eV (0.87 on average) were 58% off, and 86% had the right sign. So rev-vdW-DF2 missed our pass mark (0.2 eV and 25%, with differences under 50% off and 85% right in sign). RPBE met it. Trends between faces are barely tested. No measured case had a halogen, a precursor or a large ligand, or was on Mo or a silicide.", "In all 26 whole reactions that were checked against tabulated enthalpies (of metal halides, carbonyls and RuO₄), all four methods put the way from the gaseous precursor to the film too far uphill, by a mean 1.6 to 1.9 eV a molecule (47% to 57% of the mean size). Their spread doesn't show this error, and how it's shared among the steps is unknown.", "A random 162 steps were searched again on PET-MAD alone, about three times as hard and from another seed. In rev-vdW-DF2 its top was over 0.1 eV lower (about 14% of a typical barrier) in 24, and that much higher in 11. Only 10 of the lower ones were converged saddles that lead to the products, and those were at most 0.5 eV lower.", "As a test of the program alone, VASP made r²SCAN+rVV10 single points on the same structures for 1099 steps of smaller fragments without spin. Its barriers differed from our DFT code's by a mean 0.004 eV (0.6% of their mean size), and by at most 0.03."], "outcome": "The top is a saddle that was converged on DFT's forces, with a negative curvature along its mode. DFT relaxations from its two sides gave the structures before and after it. Those could stop at 0.05 eV/Å, so either may be a shelf and no true minimum.", "top_above_the_reactants_eV": {"rev-vdW-DF2": 1.48, "r²SCAN+rVV10": 1.61, "optB88-vdW": 1.49, "RPBE": 1.71, "range": "0.23 eV, 15% of their mean size (0.13 eV without RPBE)"}, "reaction_energy_eV": {"rev-vdW-DF2": 0.69, "r²SCAN+rVV10": 0.76, "optB88-vdW": 0.7, "RPBE": 0.82, "range": "0.13 eV, 18% of their mean size (0.07 eV without RPBE)", "signs": "agree"}, "rates": {"about": "By transition-state theory, at kT/h over the highest in free energy of the top and the two sides, with no tunnelling, diffusion or count of equivalent paths. Where two fragments meet, a constant is per site, and is to be multiplied by both coverages. The adsorbate's atoms vibrate harmonically on a rigid slab, with imaginary modes and those under 50 cm⁻¹ raised to that, which understates the entropy of what is loosely bound.", "°C": [200, 300, 400], "forward": {"rev-vdW-DF2_zero_point_change_to_the_top_eV": -0.05, "rev-vdW-DF2_prefactor_over_the_top_at_300_°C_per_s": "1.9e+12", "log10_rate_constant_per_s": {"rev-vdW-DF2": [-3.0, -0.3, 1.6], "r²SCAN+rVV10": [-4.4, -1.5, 0.6], "optB88-vdW": [-3.1, -0.4, 1.5], "RPBE": [-5.5, -2.4, -0.2], "range": [2.5, 2.1, 1.8], "range_without_RPBE": [1.4, 1.2, 1.0]}}, "backward": {"rev-vdW-DF2_zero_point_change_to_the_top_eV": -0.02, "rev-vdW-DF2_prefactor_over_the_top_at_300_°C_per_s": "2.4e+12", "log10_rate_constant_per_s": {"rev-vdW-DF2": [4.2, 5.6, 6.7], "r²SCAN+rVV10": [3.6, 5.1, 6.2], "optB88-vdW": [4.2, 5.6, 6.7], "RPBE": [3.1, 4.7, 5.9], "range": [1.1, 0.9, 0.8], "range_without_RPBE": [0.6, 0.5, 0.5]}}}, "in_rev-vdW-DF2": {"apart": {"RhH(PF3)*": "Rh to 4 Rh and 2 Si", "RhH*": "Rh to 4 Rh and 2 Si; H to 1 Rh", "PF3*": "P to 1 Rh"}, "along_the_path": {"before": {"eV_against_the_top_on_the_structures_mesh": -1.43, "parting_Rh1–P3_Å": 2.17, "bonded": "Rh to 4 Rh and 2 Si"}, "top": {"eV_against_the_top_on_the_structures_mesh": 0.0, "parting_Rh1–P3_Å": 3.78, "bonded": "Rh to 4 Rh and 2 Si; P to 2 Rh; H to 1 Rh"}, "after": {"eV_against_the_top_on_the_structures_mesh": -0.59, "parting_Rh1–P3_Å": 5.16, "bonded": "Rh to 4 Rh and 2 Si; P to 1 Rh; H to 1 Rh"}}, "at_the_top": {"bonds_to_the_slab_Å": {"Rh1–Si(s)": [2.23, 2.32], "Rh1–Rh(s)": [2.71, 2.75, 2.84, 2.91], "P3–Rh(s)": [2.46, 2.56], "H6–Rh(s)": [1.94]}, "own_bonds_Å": {"F2–P3": 1.62, "P3–F4": 1.6, "P3–F5": 1.61, "Rh1–H6": 1.69}, "bader_charge_e": -0.9, "bader_charges_e": {"Rh1": -0.57, "F2": -0.8, "P3": 2.24, "F4": -0.8, "F5": -0.8, "H6": -0.17}, "work_function_eV": {"clean": 4.84, "with_it": 5.06}, "d_band_centre_of_the_bonded_atoms_when_clean_eV": -2.07, "largest_move_of_a_slab_atom_Å": 0.35, "wavenumbers_cm-1": "67i 44 64 130 136 139 165 176 193 308 357 391 464 679 686 728 756 1520", "structure_Å": "Rh1 0.00 0.00 0.85; F2 -0.96 -2.53 2.35; P3 -2.32 -2.90 1.55; F4 -3.32 -2.11 2.53; F5 -2.43 -4.31 2.32; H6 1.38 0.90 1.19; Si(s) 0.04 -0.12 -1.46; Rh(s) 0.25 2.30 -0.79; Rh(s) 0.77 -2.30 -0.75; Rh(s) -1.96 -1.38 -0.48; Rh(s) 2.37 0.38 -0.40; Si(s) -1.81 1.16 0.27; Rh(s) -3.54 -3.69 -0.44"}}, "run_times": ["a search for a fragment's poses with the learned potential PET-MAD (102 atoms): 781 s on 16 vCPUs (AMD EPYC).", "a search for a step's saddles with the learned potential PET-MAD (102 atoms): 1,448 s on 16 vCPUs (AMD EPYC).", "rev-vdW-DF2 search for a saddle and its ends in our DFT code, with the learned potential PET-MAD choosing the steps, 2 runs (102 atoms): 854 to 1,208 s each on 16 vCPUs (AMD EPYC).", "rev-vdW-DF2 relaxation of a slab in our DFT code (96 atoms): 34 s on 16 vCPUs (AMD EPYC).", "rev-vdW-DF2 single point on a slab in our DFT code, with a search for lower electronic states, 3 runs (96 to 102 atoms): 30 to 263 s each on 16 vCPUs (AMD EPYC, Intel Xeon).", "r²SCAN+rVV10 single point on a slab in our DFT code, with a search for lower electronic states, 2 runs (96 to 102 atoms): 138 to 174 s each on 16 vCPUs (AMD EPYC, Intel Xeon).", "optB88-vdW single point on a slab in our DFT code, with a search for lower electronic states, 2 runs (96 to 102 atoms): 26 to 38 s each on 16 vCPUs (AMD EPYC).", "RPBE single point on a slab in our DFT code, with a search for lower electronic states, 2 runs (96 to 102 atoms): 19 to 22 s each on 16 vCPUs (AMD EPYC).", "searches for saddles and their ends with a learned potential, and not DFT (102 atoms): 35 s on one shared H100.", "rev-vdW-DF2 force constants of an adsorbate by finite differences in our DFT code (102 atoms): 954 s on 16 vCPUs (Intel Xeon)."]}